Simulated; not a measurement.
{"material": "amorphous Sm₀.₈Zr₀.₂O₁.₁₆N₀.₂₉ on 4H-SiC", "family": "amorphous insulators on GaN and silicon carbide", "design": {"channel": "4H-SiC", "host": "Sm", "guest": "Zr", "share": 0.2, "nitrogen": 0.2}, "what": "one cell of amorphous Sm₀.₈Zr₀.₂O₁.₁₆N₀.₂₉", "formula": "Sm32Zr8N12O46", "method": "Quenched from the melt with the learned potential PET-MAD, which also gave the vibrations, and relaxed with its cell in r²SCAN (our DFT code). The gap with vibrations is from one snapshot, so its difference from the gap at rest is noisy. A gap is at Γ. It passes over one filled level for every 20 anions, and up to as many empty ones that are spread over fewer than ten atoms. The optical permittivity is from r²SCAN in VASP.", "check_against_measurements": {"summary": "Barriers for holes were compared with 18 photoemission values from three groups, mostly of simple oxides on GaN. A change of insulator within one group's values was 0.63 eV off, against 1.03 eV for predicting no change, but among the metal oxides alone it was hardly better than predicting no change. Barriers for electrons failed the same check (1.6 eV off, no better than no change), and oxynitrides, the interface's own dipole and the other properties are unchecked.", "properties": {"barrier for holes": {"bar": "missed, with an error in a change of 0.63 eV, where 0.5 was allowed and predicting no change gives 1.03", "least_change_taken_as_resolved": "0.65 eV"}}, "failed": {"barrier for electrons": "an error in a change of 1.63 eV, against a bar of 0.50 and 1.60 for predicting no change"}}, "known_limit": "Against 12 measured cases on GaN and SiC, ten of this method's conduction edges were within about 0.8 eV, as often high as low. MgO's was about 3 eV too low, and that of an oxide of Al and Ti 1.5 eV too high. So a change in the barrier for electrons between insulators was no better than predicting none. Where our DFT code holds a lanthanide's 4f shell in the core, it uses pslibrary's PAW files with an added f projector. That projector was set by agreement with VASP, so a repeat in VASP isn't wholly independent.", "caveats": ["The learned potential treated Sm as Y. DFT has Sm with its 4f shell in the core, so the edges leave out any 4f levels.", "By our own rule, a cell is partly crystallised if its cations' strongest Bragg peak is over half a perfect crystal's. Glassy ones have 0.15 to 0.4 of it, and some lie between.", "The hybrid's gaps of these glasses can miss those of real films by about 2 eV either way. Silica's is 9.9 eV against a measured 8.9 (Afanas'ev and Stesmans, 2000), and MgO's barriers on GaN are 2.3 eV for holes and 0.1 for electrons, against a measured 1.2 and 2.8 (Supardan and colleagues, 2019)."], "quench_ps": 14.1, "partly_crystallised": false, "density_g_cm3": 6.581, "optical_permittivity_zz": 4.621, "gap_ev": {"r2scan": 2.659, "hse06": 3.4, "dielectric_dependent_pbe0": 3.871, "dielectric_dependent_pbe0_with_vibrations": 3.728}, "cations": {"Sm": {"anions_around": 5.75, "median_bond_angstrom": 2.367}, "Zr": {"anions_around": 5.0, "median_bond_angstrom": 2.052}}, "largest_force_left_ev_angstrom": 0.254, "structure_from_learned_potential": {"lattice_angstrom": [[11.554, 0.0, 0.0], [0.0, 11.554, 0.0], [0.0, 0.0, 11.554]], "sites_fractional": [["O", 0.4306, 0.5314, 0.7918], ["Sm", 0.1986, 0.6351, 0.7602], ["Sm", 0.46, 0.7817, 0.3245], ["N", 0.6776, 0.3654, 0.8944], ["Sm", 0.7338, 0.8731, 0.3133], ["Sm", 0.2754, 0.9162, 0.8727], ["O", 0.1765, 0.7748, 0.9425], ["O", 0.5092, 0.1569, 0.5376], ["Sm", 0.2244, 0.0434, 0.1732], ["O", 0.8402, 0.7478, 0.6189], ["O", 0.8297, 0.2947, 0.1048], ["O", 0.2995, 0.0609, 0.5097], ["O", 0.9412, 0.9599, 0.813], ["N", 0.395, 0.9629, 0.2391], ["Zr", 0.6692, 0.5611, 0.343], ["Sm", 0.5101, 0.9541, 0.0906], ["O", 0.1075, 0.0368, 0.3234], ["O", 0.1805, 0.4986, 0.8985], ["O", 0.0421, 0.3222, 0.1875], ["Sm", 0.4958, 0.7289, 0.8238], ["Zr", 0.1278, 0.1201, 0.4761], ["Sm", 0.6178, 0.0554, 0.6694], ["N", 0.9984, 0.0483, 0.5654], ["O", 0.747, 0.1888, 0.6024], ["O", 0.4192, 0.6476, 0.0093], ["Zr", 0.0136, 0.4473, 0.8502], ["O", 0.2976, 0.7058, 0.3018], ["O", 0.5466, 0.4543, 0.4157], ["O", 0.7975, 0.4961, 0.4451], ["Sm", 0.6573, 0.7891, 0.5833], ["N", 0.1235, 0.7808, 0.4945], ["Sm", 0.4283, 0.1112, 0.36], ["O", 0.2658, 0.5806, 0.5811], ["Sm", 0.5954, 0.6572, 0.0849], ["N", 0.3057, 0.2225, 0.2588], ["O", 0.2873, 0.4636, 0.1448], ["O", 0.3336, 0.7772, 0.7388], ["Sm", 0.7279, 0.1757, 0.2036], ["Sm", 0.4555, 0.3927, 0.2344], ["O", 0.6031, 0.8212, 0.1798], ["Zr", 0.3608, 0.1826, 0.6378], ["Sm", 0.0703, 0.1053, 0.7706], ["Sm", 0.9102, 0.6611, 0.1433], ["O", 0.802, 0.2611, 0.3722], ["Sm", 0.5604, 0.2199, 0.9276], ["Sm", 0.7784, 0.9769, 0.9249], ["O", 0.0392, 0.5067, 0.4585], ["Sm", 0.2255, 0.6868, 0.1239], ["O", 0.3584, 0.3449, 0.5991], ["O", 0.0191, 0.6951, 0.7533], ["Sm", 0.8516, 0.684, 0.8535], ["Zr", 0.1971, 0.3574, 0.2545], ["O", 0.8956, 0.0531, 0.0444], ["N", 0.7455, 0.5432, 0.1753], ["O", 0.0811, 0.2815, 0.4209], ["N", 0.9763, 0.2726, 0.8552], ["Sm", 0.2888, 0.863, 0.572], ["Sm", 0.9196, 0.5736, 0.5931], ["O", 0.453, 0.1366, 0.777], ["Sm", 0.6399, 0.3015, 0.4822], ["N", 0.1521, 0.0619, 0.9728], ["O", 0.6006, 0.3883, 0.6474], ["Sm", 0.3617, 0.4742, 0.962], ["O", 0.5836, 0.6362, 0.6642], ["Sm", 0.0521, 0.8514, 0.324], ["O", 0.1831, 0.9576, 0.7117], ["Sm", 0.0278, 0.9013, 0.9971], ["Sm", 0.4451, 0.5125, 0.593], ["Zr", 0.6535, 0.4975, 0.7707], ["Sm", 0.1743, 0.3965, 0.5569], ["Sm", 0.8391, 0.0945, 0.4694], ["Sm", 0.998, 0.8596, 0.6458], ["O", 0.4813, 0.3485, 0.0489], ["O", 0.6604, 0.6287, 0.9027], ["N", 0.0813, 0.6348, 0.2442], ["O", 0.1368, 0.8672, 0.1564], ["Sm", 0.8002, 0.2769, 0.763], ["O", 0.5675, 0.234, 0.2995], ["N", 0.8567, 0.7985, 0.0056], ["Sm", 0.9323, 0.3926, 0.341], ["N", 0.8314, 0.4881, 0.7459], ["N", 0.9174, 0.5353, 0.9785], ["O", 0.6456, 0.7212, 0.3991], ["O", 0.18, 0.2096, 0.6417], ["Sm", 0.9971, 0.2052, 0.0394], ["O", 0.7077, 0.9593, 0.5027], ["O", 0.5166, 0.5876, 0.2388], ["O", 0.4611, 0.8378, 0.5016], ["O", 0.7017, 0.1237, 0.8249], ["Zr", 0.7795, 0.4375, 0.0272], ["O", 0.6311, 0.8796, 0.7517], ["O", 0.8081, 0.0368, 0.2906], ["Zr", 0.1734, 0.6217, 0.4008], ["O", 0.4499, 0.8853, 0.935], ["O", 0.8831, 0.7813, 0.2926], ["O", 0.2616, 0.4552, 0.3854], ["O", 0.6293, 0.0924, 0.0552], ["O", 0.0723, 0.4805, 0.689]]}, "structure_after_r2scan": {"lattice_angstrom": [[11.968, -0.348, -0.008], [-0.348, 11.698, -0.366], [-0.008, -0.366, 11.638]], "sites_fractional": [["O", 0.3848, 0.5769, 0.8143], ["Sm", 0.2138, 0.6614, 0.7814], ["Sm", 0.4605, 0.7643, 0.312], ["N", 0.6954, 0.3703, 0.9016], ["Sm", 0.7375, 0.8605, 0.3222], ["Sm", 0.3073, 0.964, 0.8513], ["O", 0.2215, 0.8046, 0.9341], ["O", 0.5126, 0.1724, 0.5452], ["Sm", 0.2158, 0.052, 0.1645], ["O", 0.8491, 0.7112, 0.6393], ["O", 0.849, 0.3148, 0.1406], ["O", 0.304, 0.0732, 0.5186], ["O", 0.9337, 0.9751, 0.8069], ["N", 0.3524, 0.9198, 0.203], ["Zr", 0.6635, 0.5536, 0.324], ["Sm", 0.5084, 0.9588, 0.0951], ["O", 0.1223, 0.039, 0.329], ["O", 0.1811, 0.5174, 0.9195], ["O", 0.0739, 0.2935, 0.1891], ["Sm", 0.4959, 0.7369, 0.8225], ["Zr", 0.1426, 0.1248, 0.485], ["Sm", 0.6119, 0.037, 0.6443], ["N", 0.0149, 0.0472, 0.5661], ["O", 0.7414, 0.1737, 0.5981], ["O", 0.427, 0.684, 0.0429], ["Zr", 0.0343, 0.4416, 0.8731], ["O", 0.3411, 0.6945, 0.4352], ["O", 0.5503, 0.4454, 0.4001], ["O", 0.7876, 0.481, 0.4123], ["Sm", 0.6808, 0.7554, 0.5923], ["N", 0.1248, 0.785, 0.4963], ["Sm", 0.4363, 0.0889, 0.3746], ["O", 0.2319, 0.5834, 0.6033], ["Sm", 0.6186, 0.662, 0.0721], ["N", 0.323, 0.2112, 0.268], ["O", 0.3079, 0.4299, 0.1673], ["O", 0.3561, 0.8066, 0.7192], ["Sm", 0.7338, 0.1647, 0.1977], ["Sm", 0.4734, 0.3438, 0.21], ["O", 0.6087, 0.8312, 0.1802], ["Zr", 0.382, 0.2216, 0.645], ["Sm", 0.0798, 0.115, 0.769], ["Sm", 0.9326, 0.679, 0.1317], ["O", 0.8169, 0.2519, 0.3816], ["Sm", 0.5449, 0.2234, 0.9081], ["Sm", 0.7723, 0.9623, 0.8966], ["O", 0.0329, 0.5065, 0.4525], ["Sm", 0.2489, 0.7582, 0.1133], ["O", 0.3471, 0.3709, 0.5859], ["O", 0.0308, 0.7354, 0.795], ["Sm", 0.8527, 0.6633, 0.8435], ["Zr", 0.2177, 0.3409, 0.2754], ["O", 0.8309, 0.0801, 0.0418], ["N", 0.7561, 0.5593, 0.1611], ["O", 0.0874, 0.2743, 0.4262], ["N", 0.9797, 0.272, 0.869], ["Sm", 0.3, 0.8691, 0.5534], ["Sm", 0.8886, 0.5344, 0.5762], ["O", 0.4137, 0.1173, 0.7763], ["Sm", 0.6619, 0.3119, 0.4847], ["N", 0.145, 0.0688, 0.9656], ["O", 0.5073, 0.332, 0.7407], ["Sm", 0.3583, 0.5004, 0.9899], ["O", 0.5627, 0.61, 0.6546], ["Sm", 0.0574, 0.8536, 0.3277], ["O", 0.172, 0.9439, 0.7175], ["Sm", 0.0461, 0.8826, 0.9438], ["Sm", 0.409, 0.5413, 0.5379], ["Zr", 0.6161, 0.4704, 0.7677], ["Sm", 0.1586, 0.4025, 0.5741], ["Sm", 0.8539, 0.0908, 0.4732], ["Sm", 0.0074, 0.8542, 0.6427], ["O", 0.4771, 0.366, 0.0191], ["O", 0.6517, 0.6219, 0.8797], ["N", 0.1257, 0.6723, 0.2534], ["O", 0.0946, 0.8704, 0.1319], ["Sm", 0.8006, 0.2678, 0.7689], ["O", 0.5816, 0.212, 0.3158], ["N", 0.8557, 0.7896, 0.9909], ["Sm", 0.9437, 0.3729, 0.3199], ["N", 0.7451, 0.4276, 0.665], ["N", 0.922, 0.5307, 0.9685], ["O", 0.6296, 0.7068, 0.4012], ["O", 0.1929, 0.2215, 0.6516], ["Sm", 0.9898, 0.1875, 0.0402], ["O", 0.7347, 0.9328, 0.515], ["O", 0.5301, 0.5702, 0.2171], ["O", 0.477, 0.9109, 0.4477], ["O", 0.6837, 0.1138, 0.8152], ["Zr", 0.7946, 0.4316, 0.0365], ["O", 0.6427, 0.8667, 0.7434], ["O", 0.8049, 0.029, 0.2925], ["Zr", 0.169, 0.6279, 0.4145], ["O", 0.4756, 0.9119, 0.9206], ["O", 0.8871, 0.7703, 0.3008], ["O", 0.253, 0.4637, 0.4039], ["O", 0.5716, 0.1409, 0.0812], ["O", 0.0195, 0.4742, 0.7089]]}, "run_times": ["r²SCAN and HSE06 on the channel's crystal in our DFT code (8 atoms): 8 s on 16 vCPUs (Intel Xeon).", "melt, quench and vibrations of the glass with PET-MAD, 6 runs (98 atoms): 1,745 to 1,805 s each on 4 vCPUs (AMD EPYC).", "r²SCAN relaxation of the glass in our DFT code, 6 runs (98 atoms): 233 to 670 s each on 16 vCPUs (Intel Xeon).", "levels of the glass in our DFT code, once with HSE06 and twice with dielectric-dependent PBE0, 6 runs (98 atoms): 422 to 755 s each on 16 vCPUs (Intel Xeon).", "melt and quench of the insulator on the channel with PET-MAD, 10 runs (265 atoms): 437 to 1,484 s each on 16 vCPUs (AMD EPYC, Intel Xeon).", "r²SCAN relaxation of the stack in our DFT code, 10 runs (361 atoms): 215 to 833 s each on 16 vCPUs (Intel Xeon)."]}